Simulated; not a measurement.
{"formula": "NaOsO3", "space_group": "Pnma", "property": "relaxed structure and formation energy", "method": {"name": "r²SCAN", "program": "dft", "known_error": "On oxides and halides in our tests, it missed measured formation enthalpies by 0.07 eV per atom and volumes by 1% on average. Its competing phases and elements may have used any of our builds. Put on one zero, their energies agreed within 0.13 meV per atom in nine of ten, but about one magnetic run in fifty ended in another state."}, "notes": ["A learned potential took the relaxation's first steps, and DFT finished it. No distortion of lower symmetry was looked for, except any that an order of spins or orbitals brings, so the crystal may be unstable against one.", "The values with spin–orbit coupling rest on a further run, with no atom moved and the spins started along c. All the others leave it out.", "The hull is built from a list of measured and predicted phases of these elements, in the same method. Most of those were relaxed by a learned potential and then loosely by DFT, which in a few left the potential's cell as it was.", "In our tests the cohesive energies of 22 transition metals missed by 0.4 eV per atom on average, and a compound carries its elements' errors in proportion.", "A label such as O1 counts that element's sites, in the structure's order.", "The formation energy is relative to bcc Na, hcp Os and O₂ molecules.", "A real form can lie above another if it is made at high pressure or temperature. DFT can also misrank two forms, as r²SCAN puts rutile above anatase, and hcp Co above bcc.", "With spin–orbit coupling a gap in r²SCAN is usually too narrow, so it needn't be nearer the real one than the gap without.", "The magnetic orders were compared without spin–orbit coupling, which is strong on Os, and can change which is lowest.", "r²SCAN can choose the wrong magnetic order, or give one to a crystal that really has none."], "caution": "Some of these results are doubtful; see the notes after them.", "values": {"formation_energy_eV_per_atom": -1.438, "energy_above_hull_meV_per_atom": 7, "cohesive_energy_eV_per_atom": 4.98, "band_gap_eV": 0.59, "gap_is_direct": false, "least_direct_gap_eV": 0.66, "density_g_per_cm3": 8.03, "volume_Å3_per_atom": 10.8, "magnetic_order": "antiferromagnetic", "kind_of_order_is_decided_in_this_method": true, "net_moment_μB_per_formula_unit": 0.0, "formation_energy_with_spin_orbit_eV_per_atom": -1.444, "band_gap_with_spin_orbit_eV": 0.37, "dimensions_of_bonding": 3, "is_polar": false, "nearest_neighbours_Å": {"Os–O": 1.94, "Na–O": 2.29}, "neighbours": {"Na": "10 O (8 at 2.29 to 2.65 and 2 at 3.01 to 3.05 Å) [2 more O at 3.25 Å]", "Os": "6 O at 1.94 Å [OsO₆ octahedron]", "O1": "2 Os at 1.94 Å (154° apart) and 4 Na (2 at 2.29 to 2.46 and 2 at 3.01 to 3.05 Å)", "O2": "2 Os at 1.94 Å (153° apart) and 3 Na (1 at 2.32, 1 at 2.57 and 1 at 2.65 Å)"}, "shortest_distances_of_other_pairs_Å": {"Na–Os": 3.12, "Na–Na": 3.71, "Os–Os": 3.78}, "lowest_mixture_of_other_formulas": [{"formula": "Na2OsO4", "space_group": "Pba2", "share_of_atoms": 0.7, "formation_energy_eV_per_atom": -1.529, "structure_is_by_analogy": true}, {"formula": "OsO2", "space_group": "P4_2/mnm", "share_of_atoms": 0.3, "formation_energy_eV_per_atom": -1.048, "structure_is_from": "the Materials Project"}], "energy_above_that_mixture_meV_per_atom": -53}, "structure": {"cell": {"a": 5.376, "b": 7.562, "c": 5.314}, "sites": [["Na", "4c", 0.0387, 0.25, 0.491], ["Os", "4a", 0, 0, 0], ["O", "4c", 0.4869, 0.25, 0.5813], ["O", "8d", 0.2087, 0.5413, 0.7071]], "relaxed_in": "r²SCAN", "before_relaxation": {"source": "a calculated one from the Materials Project", "space_group": "Pnma", "cell": {"a": 5.4, "b": 7.564, "c": 5.301}, "sites": [["Na", "4c", 0.0426, 0.25, 0.4888], ["Os", "4a", 0, 0, 0], ["O", "4c", 0.4769, 0.25, 0.5874], ["O", "8d", 0.2069, 0.5451, 0.7044]]}}, "measured": ["The measured band gap is 0.102 eV, extrapolated to 0 K, by optical conductivity, taken here to be of the form with space group Pnma (quoted by Vale et al., arXiv:1805.03176, 2018).", "The measured magnetic order is antiferromagnetic, in a G-type pattern (quoted by Calder et al., Nature Communications, 2015).", "The measured ordered moment of its Os atoms is 1 μB, by neutrons and x-rays (quoted by Aczel et al., arXiv:1209.4882, 2012).", "The measured Néel temperature is 410 K (quoted by Shi et al., arXiv:1509.01849, 2015).", "The measured bulk modulus is 152 GPa, at room temperature, by x-ray diffraction under pressure, on a powder (Sereika et al., npj Quantum Materials, 2020).", "The measured Debye temperature is 462 K, from the low-temperature heat capacity, on a compressed powder (Shi et al., arXiv:0910.4722, 2009).", "A measured gap includes the effects of vibrations and of spin–orbit coupling, which usually narrow it, and an optical one is lower again by the exciton's binding. Where the gap is indirect, a value that isn't said to be direct or indirect may be the lowest direct gap.", "A real order can be non-collinear, or repeat over a longer distance than any of the few arrangements that are calculated.", "An ordered moment that is measured by neutrons includes the orbital part, and in an antiferromagnet is lowered by zero-point fluctuations of the spins, while a calculated one is the spin within a sphere."], "notes_on_the_results": {"notes": ["Through its 10 O, Na shares faces with 2 Na and 4 Os, edges with 4 Na and 4 Os, and corners with 8 Na. Through its 6 O, Os shares faces with 4 Na, edges with 4 Na, and corners with 6 Os (Os–O–Os 153 to 154°).", "The crystal lies 7 meV per atom above another structure of this formula, one from our own calculations in space group P2_1/m. That structure has a formation energy of −1.445 eV per atom and 10.8 Å³ per atom, and is listed with 20 atoms in its primitive cell. On its own mesh of k-points, that structure's gap is 0.7 eV in r²SCAN (a full calculation may find another magnetic order, and a gap that differs by about 1 eV).", "The relaxed crystal is itself among the listed phases, one from the Materials Project, and the Materials Project or the COD lists a sample in its space group.", "The band gap is indirect, from a point near k = (0.02, 0.13, 0.21) to a point near k = (0.26, 0.03, 0.26). The least direct gap lies at a point near k = (0.26, 0.03, 0.26). Here k is in the reciprocal axes of the conventional cell.", "Without a U, the gap in r²SCAN of a compound with moments on an open d shell can be several times too narrow."]}, "run_times": {"relaxation_and_ground_state": ["r²SCAN single point, 2 runs (20 atoms): 12 s (144 k-points, light settings) and 18 s (54 k-points, spin-polarised) on 4 vCPUs.", "r²SCAN single point, 21 runs (spin-polarised): from 8 s (20 atoms, 144 k-points, light settings) to 28 s (40 atoms, 75 k-points, light settings) on 16 vCPUs, summing to 6.4 min.", "r²SCAN relaxation, 8 runs (spin-polarised): from 13 s (20 atoms, 96 k-points, 4 steps) to 65 s (40 atoms, 54 k-points, 6 steps) on 16 vCPUs (AMD EPYC), summing to 5.3 min.", "r²SCAN single point (20 atoms, 144 k-points, spin-polarised, light settings): 4.1 min on 16 vCPUs (AMD EPYC).", "r²SCAN single point, 2 runs (20 atoms, 54 k-points, spin-polarised): 9 to 17 s each on 4 vCPUs (AMD EPYC).", "r²SCAN single point (20 atoms, 420 k-points, spin-polarised): 35 s on 16 vCPUs (Intel Xeon).", "r²SCAN relaxation, 2 runs (20 atoms, 200 k-points, spin-polarised): 22 s (6 steps) and 25 s (5 steps) on 16 vCPUs (AMD EPYC).", "r²SCAN single point with band energies, 4 runs (20 atoms, spin-polarised): from 11 s (72 k-points, bands at 18 k-points) to 30 s (200 k-points, bands at 181 k-points) on 16 vCPUs, summing to 83 s.", "r²SCAN+SOC single point with band energies, 2 runs (20 atoms, 72 k-points): 83 s (bands at 18 k-points) and 7.8 min (with a search for the band edges over many further k-points) on 16 vCPUs (AMD EPYC).", "Together these used 7.4 vCPU-hours."]}}